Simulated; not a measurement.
{"formula": "SrGaAlTe4", "space_group": "P4/nbm", "property": "Bader charges", "method": {"name": "r²SCAN+rVV10, with Bader's analysis of the density", "program": "our DFT code", "known_error": "In our tests on over 100 crystals, our DFT code's and VASP's mean charges of an element differed by 0.01 e in the median, and by about 0.3 e at most, in perchlorates, where our DFT code's match a calculation with all the electrons."}, "notes": ["A Bader charge is not an oxidation state: in a salt it's usually smaller, and in an alloy it also counts how the atoms share the space.", "Our own script averages the atoms' charges, and gives any maximum of the density on a bond between two like atoms of a non-metal or metalloid to those atoms.", "The values leave out spin–orbit coupling.", "The remaining notes are on the crystal's structure and ground state.", "Without spin–orbit coupling, a narrow gap in r²SCAN+rVV10 of a compound of Sb, Te, Hg or Tl can be too wide as well as too narrow.", "With spin–orbit coupling a gap in r²SCAN+rVV10 is usually too narrow, so it needn't be nearer the real one than the gap without."], "structure": {"origin_choice": 2, "cell": {"a": 8.263, "c": 6.711}, "sites": [["Sr", "2a", 0.25, 0.25, 0], ["Ga", "2c", 0.75, 0.25, 0], ["Al", "2d", 0.75, 0.25, 0.5], ["Te", "8m", 0.076, 0.924, 0.2503]], "relaxed_in": "r²SCAN+rVV10", "starting_structure": "a calculated one, made by putting other elements into a structure from the Materials Project or the Crystallography Open Database and relaxing it with the learned potential PET-OMat"}, "values": {"mean_charges_e": {"Sr": 1.52, "Ga": 0.67, "Al": 2.0, "Te": -1.05}, "mean_basin_volumes_Å3": {"Sr": 21.3, "Ga": 16.4, "Al": 8.1, "Te": 45.1}}, "ground_state": {"method": "r²SCAN+rVV10", "program": "our DFT code", "energy_above_hull_meV_per_atom": 1, "magnetic_order": "none"}, "run_times": {"this_property": ["Our DFT code, r²SCAN+rVV10 single point with Bader charges (14 atoms, 96 k-points): 32 s on 4 vCPUs (AMD EPYC)."]}}